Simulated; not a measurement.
{"formula": "Ra6Po5", "space_group": "C2/m", "property": "relaxed structure and formation energy", "method": {"name": "r²SCAN+rVV10", "program": "our DFT code", "known_error": "On compounds with a large volume per atom in our tests, it missed measured formation enthalpies by 0.06 eV per atom and volumes by 1.7% on average."}, "notes": ["A learned potential took the relaxation's first steps, and DFT finished it. No distortion of lower symmetry was looked for, except any that an order of spins or orbitals brings, so the crystal may be unstable against one.", "The values with spin–orbit coupling rest on a further run, with no atom moved. All the others leave it out. In our tests on six compounds, our DFT code and VASP differed by 0.01 eV per atom on average in the coupling's effect on the formation energy.", "The hull is built from a list of measured and predicted phases of these elements, in the same method. Most of those were relaxed by a learned potential and then loosely by DFT, which in a few left the potential's cell as it was.", "Without spin–orbit coupling, which lowers free atoms of Tl, Pb, Bi and Po, the cohesive energy is too high.", "The density takes Po's mass number as 209.", "A label such as Ra1 counts that element's sites, in the structure's order.", "Our list of phases has no other structure of this formula, so none was compared.", "Nearly all the compounds of Po and Ra from which the hull is built are copies of like elements' compounds, so a missing competing phase is likelier than usual.", "Polonium and radium have no stable isotopes, so this crystal is radioactive.", "Without spin–orbit coupling, the gap in r²SCAN+rVV10 of a compound of Pb, Bi or Po can be far wider than the real one, as it is in PbTe and Bi₂Te₃."], "caution": "Some of these results are doubtful; see the notes after them.", "structure": {"cell": {"a": 8.956, "b": 15.506, "c": 8.958, "beta": 109.52}, "sites": [["Ra", "4i", 0.2554, 0, 0.748], ["Ra", "8j", 0.2546, 0.1635, 0.2537], ["Po", "2a", 0, 0, 0], ["Po", "4g", 0, 0.3304, 0], ["Po", "4h", 0, 0.1662, 0.5]], "relaxed_in": "r²SCAN+rVV10", "before_relaxation": {"source": "a guess, made by putting other elements into another crystal's structure, with its cell estimated from like compounds, by learned potentials and a fit to DFT's volumes", "space_group": "C2/m", "cell": {"a": 8.911, "b": 15.412, "c": 8.888, "beta": 109.61}, "sites": [["Ra", "4i", 0.2481, 0, 0.7559], ["Ra", "8j", 0.2496, 0.1678, 0.2509], ["Po", "2a", 0, 0, 0], ["Po", "4g", 0, 0.3311, 0], ["Po", "4h", 0, 0.1654, 0.5]]}}, "values": {"formation_energy_eV_per_atom": -1.543, "energy_above_hull_meV_per_atom": 52, "cohesive_energy_eV_per_atom": 3.57, "band_gap_eV": 0.13, "gap_is_direct": false, "least_direct_gap_eV": 0.21, "density_g_per_cm3": 6.8, "volume_Å3_per_atom": 53.29, "magnetic_order": "none", "formation_energy_with_spin_orbit_eV_per_atom": -1.464, "band_gap_with_spin_orbit_eV": 0.12, "least_direct_gap_with_spin_orbit_eV": 0.19, "dimensions_of_bonding": 3, "is_polar": false, "nearest_neighbours_Å": {"Ra–Po": 3.65}, "neighbours": {"Ra1": "5 Po (2 at 3.66, 2 at 3.67 and 1 at 3.71 Å) [square pyramid]", "Ra2": "5 Po at 3.65 to 3.69 Å [square pyramid]", "Po1": "6 Ra (4 at 3.65 and 2 at 3.71 Å) [octahedron]", "Po2": "6 Ra (2 at 3.65, 2 at 3.67 and 2 at 3.69 Å) [octahedron]", "Po3": "6 Ra (4 at 3.66 and 2 at 3.67 Å) [octahedron]"}, "lowest_mixture_of_other_formulas": [{"formula": "RaPo", "space_group": "Fm-3m", "share_of_atoms": 0.909, "formation_energy_eV_per_atom": -1.755, "structure_is_by_analogy": true}, {"formula": "Ra", "share_of_atoms": 0.091}], "energy_above_that_mixture_meV_per_atom": 52}, "notes_on_the_results": {"notes": ["One compound that might be among its lowest competing phases, Ra₃Po₂ (structure by analogy, space group I-42d, with 40 atoms in its primitive cell), went uncalculated, so the energy above the hull may be too low.", "With a gap as narrow as this crystal's, r²SCAN+rVV10 can put the wrong valley lowest, as it does in Ge.", "The formation energy is relative to bcc Ra and simple cubic Po.", "The relaxed crystal is itself among the listed phases, one built by analogy with a form of Ba₆Te₅.", "No moments survive from a start with parallel spins.", "The band gap is indirect, from a point near k = (0.57, 0, 0.15) to the zone-boundary point k = (0.5, 0.5, −0.5). The least direct gap lies at the zone-boundary point k = (0, 1, 0). Here k is in the reciprocal axes of the conventional cell.", "Spin–orbit coupling changes the gap by at most a third, and on average narrows the direct gaps by under a third of the least one, so the bands are taken not to be inverted by it."]}, "run_times": {"relaxation_and_ground_state": ["The learned potential PET-MAD, first guess at the structure, which DFT may not use (11 atoms): 16 s on 4 vCPUs (AMD EPYC).", "Our DFT code, r²SCAN+rVV10 single point, 2 runs (11 atoms, 3×3×3 k-mesh, spin-polarised): 34 s (light settings) and 47 s on 16 vCPUs (Intel Xeon).", "Our DFT code, r²SCAN+rVV10 single point, 2 runs (11 atoms, 3×3×3 k-mesh): 32 s (light settings) and 59 s on 4 vCPUs (Intel Xeon).", "Our DFT code, r²SCAN+rVV10 relaxation, 2 runs (11 atoms): 45 s (84 k-points, 2 steps) and 3.7 min (36 k-points, 12 steps) on 16 vCPUs.", "Our DFT code, r²SCAN+rVV10 single point with band energies, 3 runs (11 atoms, 36 k-points): from 21 s (bands at 12 k-points) to 40 s (bands at 87 k-points) on 16 vCPUs (Intel Xeon), summing to 96 s.", "Our DFT code, r²SCAN+rVV10 single point with band energies (11 atoms, 36 k-points, bands at 7 k-points): 2.3 min on 4 vCPUs (Intel Xeon).", "Our DFT code, r²SCAN+rVV10+SOC single point with band energies, 2 runs (11 atoms, 3×3×3 k-mesh): 4.3 min (bands at 10 k-points) and 76 min (with a search for the band edges over many further k-points) on 16 vCPUs (Intel Xeon).", "Together these used 24 vCPU-hours."]}}